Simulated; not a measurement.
{"formula": "Ba4InTaO8", "space_group": "Cmmm", "property": "Seebeck coefficient against doping and temperature", "of": {"carriers": "electrons"}, "method": {"name": "Boltzmann equation at a constant relaxation time, on r²SCAN's bands with spin–orbit coupling", "program": "The DFT code and BoltzTraP2 26.3.1", "known_error": "In our only tests with gaps over 1 eV in r²SCAN, on three oxides and TiCoSb, whose gaps reach 2.2 eV, it fell short of all 14 measured coefficients, typically by a third."}, "notes": ["BoltzTraP2 interpolated the bands from 161 k-points that symmetry leaves distinct, and misses further points near the edges by about 1 meV.", "Each mass is that of one parabolic band with as many electrons and the same conductivity or Seebeck coefficient.", "The values without an axis are for grains of all orientations side by side.", "While one sign of carrier conducts, the coefficient depends on how the relaxation time changes with energy, and not on its length. The second set of values has scattering in proportion to the density of states, which in doped crystals missed measurements by more, nearly always falling short, and sometimes had the wrong sign.", "Doping only moves the Fermi level in the static crystal's bands, which is crude at 10²¹ per cm³. Phonon drag and polarons are left out, and whether the crystal can be so doped or so heated isn't calculated.", "The remaining notes are on the crystal's structure and ground state.", "In a wide-gap oxide of Ti, V, Nb, Ta, Mo or W, the gap in r²SCAN is typically 0 to 15% below the measured edge of absorption, by our tests."], "structure": {"cell": {"a": 5.885, "b": 13.358, "c": 5.899}, "sites": [["Ba", "4i", 0, 0.3533, 0], ["Ba", "4j", 0, 0.1458, 0.5], ["In", "2a", 0, 0, 0], ["Ta", "2c", 0.5, 0, 0.5], ["O", "4i", 0, 0.1609, 0], ["O", "4j", 0, 0.3485, 0.5], ["O", "8o", 0.2612, 0, 0.2639]], "relaxed_in": "r²SCAN", "starting_structure": "a calculated one, made by putting other elements into a structure from the Materials Project or the Crystallography Open Database and relaxing it with the learned potential PET-OMat"}, "values": {"net_doping_per_cm3": [1e+18, 1e+19, 1e+20, 1e+21], "seebeck_coefficient_microvolt_per_K": {"300 K": [-441, -253, -123, -47], "600 K": [-583, -388, -213, -85], "900 K": [-660, -463, -274, -114]}, "seebeck_coefficient_with_scattering_by_density_of_states_microvolt_per_K": {"300 K": [-362, -172, -29, 15], "600 K": [-469, -274, -102, -9], "900 K": [-546, -349, -163, -33]}, "seebeck_coefficient_by_axis_microvolt_per_K": {"a": {"300 K": [-441, -252, -121, -49], "600 K": [-581, -386, -211, -86], "900 K": [-659, -462, -273, -114]}, "b": {"300 K": [-455, -268, -142, -49], "600 K": [-605, -409, -230, -87], "900 K": [-676, -478, -286, -117]}, "c": {"300 K": [-433, -243, -107, -42], "600 K": [-564, -369, -196, -79], "900 K": [-645, -448, -260, -109]}}, "conductivity_over_relaxation_time_1e18_per_ohm_m_s": {"300 K": [0.048, 0.47, 4.1, 27], "600 K": [0.038, 0.38, 3.5, 24], "900 K": [0.03, 0.3, 2.8, 21]}, "conductivity_over_relaxation_time_by_axis_1e18_per_ohm_m_s": {"a": {"300 K": [0.055, 0.54, 4.6, 29], "600 K": [0.043, 0.43, 3.9, 27], "900 K": [0.034, 0.33, 3.2, 23]}, "b": {"300 K": [0.036, 0.36, 3.6, 30], "600 K": [0.034, 0.34, 3.3, 26], "900 K": [0.029, 0.29, 2.8, 22]}, "c": {"300 K": [0.052, 0.51, 4.0, 21], "600 K": [0.037, 0.37, 3.2, 19], "900 K": [0.027, 0.27, 2.5, 17]}}, "fermi_level_above_the_conduction_band_bottom_eV": {"300 K": [-0.06, 0.0, 0.1, 0.28], "600 K": [-0.2, -0.08, 0.06, 0.26], "900 K": [-0.38, -0.2, -0.01, 0.23]}, "conductivity_mass_in_electron_masses": {"300 K": [0.59, 0.6, 0.69, 1.1], "600 K": [0.74, 0.75, 0.81, 1.2], "900 K": [0.94, 0.95, 1.0, 1.4]}, "seebeck_mass_in_electron_masses": {"300 K": [0.67, 0.7, 1.0, 1.6], "600 K": [1.0, 1.0, 1.2, 1.5], "900 K": [1.2, 1.2, 1.3, 1.4]}, "highest_power_factor_over_relaxation_time_1e10_W_per_m_K2_s": {"300 K": 6.9, "600 K": 20, "900 K": 30}, "doping_at_that_power_factor_per_cm3": {"300 K": 2e+20, "600 K": 4e+20, "900 K": 5e+20}, "seebeck_coefficient_at_that_power_factor_microvolt_per_K": {"300 K": -89, "600 K": -128, "900 K": -158}, "with_a_coefficient_of_at_least_100_microvolt_per_K": {"highest_power_factor_over_relaxation_time_1e10_W_per_m_K2_s": {"300 K": 6.8}, "doping_at_that_power_factor_per_cm3": {"300 K": 2e+20}, "seebeck_coefficient_at_that_power_factor_microvolt_per_K": {"300 K": -101}}, "gap_of_these_bands_eV": 3.9}, "ground_state": {"method": "r²SCAN", "program": "dft", "energy_above_hull_meV_per_atom": 0, "magnetic_order": "none"}, "notes_on_the_results": {"notes": ["The bands have a gap of 3.90 eV, against a gap of 3.90 eV without spin–orbit coupling.", "Within 0.3 eV of their bottom, the conduction bands have minima at the zone-boundary point k = (0, 1, 0) (one valley), at the zone-boundary point k = (0, 0, 0.5) (one valley, 0.09 eV higher) and at a point near k = (0.31, 0, 0) (2 valleys, 0.29 eV higher). Here k is in the reciprocal axes of the conventional cell. Valleys with a barrier of under 15 meV between them count as one.", "The highest power factor is sought among the dopings of 10¹⁷ to 10²¹ per cm³ that give the coefficient the carriers' own sign, and leave the Fermi level within 0.5 eV of the gap. At 300 K its coefficient is under 100 μV/K in size, so the carriers' own conduction of heat would leave a poor thermoelectric."]}, "run_times": {"this_property": ["r²SCAN+SOC single point with band energies, 3 runs (14 atoms, 36 k-points): from 12 s (bands at 42 k-points) to 30 s (bands at 126 k-points) on 16 vCPUs (AMD EPYC), summing to 55 s.", "BoltzTraP2, band interpolation and Boltzmann transport (14 atoms, 18 bands, 161 irreducible k-points): 8 s on 4 vCPUs (AMD EPYC).", "BoltzTraP2, band interpolation and search for valleys (14 atoms, 18 bands, 161 irreducible k-points): 3 s on 4 vCPUs (AMD EPYC).", "Together these used 15 vCPU-minutes."]}}